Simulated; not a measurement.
{"formula": "Li2S2O7", "space_group": "Pnma", "property": "band gap under pressure", "method": {"name": "r²SCAN, from cells of slightly less and more volume with the shape and atoms relaxed, at 0 K", "program": "dft", "known_error": "In our tests of r²SCAN on nine mostly stiff crystals without moments, the gap's dE/d ln V was on average 1.0 eV from the measured one and its dE/dP 7 meV per GPa, though a soft crystal's error per GPa can be many times that."}, "notes": ["The remaining notes are on the crystal's structure and ground state.", "The gap in r²SCAN is typically 20 to 30% too narrow, by our tests."], "caution": "The crystal's structure or ground state is in some doubt; see the notes after the results.", "values": {"gap_slope_with_pressure_meV_per_GPa": 60.9, "gap_slope_with_log_volume_eV": -2.32, "least_direct_gap_slope_with_log_volume_eV": -2.35, "hydrostatic_bulk_modulus_GPa": 38.1}, "structure": {"cell": {"a": 13.15, "b": 8.218, "c": 4.865}, "sites": [["Li", "8d", 0.1038, 0.0689, 0.1001], ["S", "4c", 0.2836, 0.25, 0.7777], ["S", "4c", 0.4964, 0.25, 0.8862], ["O", "4c", 0.0553, 0.25, 0.3618], ["O", "4c", 0.1993, 0.25, 0.969], ["O", "4c", 0.3815, 0.25, 0.9997], ["O", "8d", 0.0081, 0.102, 0.7746], ["O", "8d", 0.206, 0.6018, 0.1226]], "relaxed_in": "r²SCAN", "starting_structure": "a calculated one from the Materials Project"}, "ground_state": {"method": "r²SCAN", "program": "dft", "energy_above_hull_meV_per_atom": 0, "band_gap_eV": 6.57, "magnetic_order": "none"}, "notes_on_the_results": {"notes": ["With 2% less and more volume (steps of 0.02 in ln V), and the shape and atoms relaxed, the pressure changes by +0.80 and −0.72 GPa, which is a bulk modulus of 38.1 GPa. Each 1% of volume changes a by 0.20%, b by 0.31% and c by 0.49%.", "The r²SCAN gap changes by +47 meV when squeezed and by −46 meV when stretched, so dE/d ln V is −2.32 eV and dE/dP is 60.9 meV per GPa.", "The least direct gap changes by +48 meV when squeezed and by −46 meV when stretched, so its dE/d ln V is −2.35 eV and its dE/dP is 61.8 meV per GPa.", "The remaining notes are on the crystal's structure and ground state.", "Learned potentials relaxed some other structures of this formula and put them higher, and DFT didn't calculate them, so one may still be lower."]}, "run_times": {"this_property": ["r²SCAN relaxation in a fixed cell, 6 runs (44 atoms, 72 k-points): from 19 s (2 steps) to 2.1 min (8 steps) on 16 vCPUs (Intel Xeon), summing to 5.4 min.", "r²SCAN single point with band energies, 3 runs (44 atoms, 24 k-points): from 19 s to 25 s (both of those: bands at 28 k-points) on 16 vCPUs (Intel Xeon), summing to 65 s.", "Together these used 1.7 vCPU-hours."]}}